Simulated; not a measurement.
{"formula": "LaNiRhGe2", "space_group": "P4/nmm", "property": "relaxed structure and formation energy", "method": {"name": "r²SCAN", "program": "dft", "known_error": "On alloys and other crystals with few anions or none in our tests, it missed measured formation enthalpies by 0.05 eV per atom and volumes by 1.5% on average. Its competing phases and elements may have used any of our builds. Put on one zero, their energies agreed within 0.13 meV per atom in nine of ten, but about one magnetic run in fifty ended in another state."}, "notes": ["A learned potential took the relaxation's first steps, and DFT finished it. No distortion of lower symmetry was looked for, except any that an order of spins or orbitals brings, so the crystal may be unstable against one.", "The hull is built from a list of measured and predicted phases of these elements, in the same method. Most of those were relaxed by a learned potential and then loosely by DFT, which in a few left the potential's cell as it was.", "In our tests the cohesive energies of 22 transition metals missed by 0.4 eV per atom on average, and a compound carries its elements' errors in proportion.", "The states at the Fermi level are averaged over about 0.1 eV.", "A label such as Ge1 counts that element's sites, in the structure's order.", "The formation energy is relative to double hcp La, ferromagnetic fcc Ni, fcc Rh and diamond Ge.", "Our list of phases has no other structure of this formula, so none was compared."], "values": {"formation_energy_eV_per_atom": -0.864, "energy_above_hull_meV_per_atom": 0, "cohesive_energy_eV_per_atom": 5.22, "band_gap_eV": 0.0, "states_at_fermi_level_per_eV_per_atom": 0.38, "unenhanced_sommerfeld_coefficient_mJ_per_K2_per_mol_of_atoms": 0.89, "density_g_per_cm3": 8.38, "volume_Å3_per_atom": 17.66, "magnetic_order": "none", "dimensions_of_bonding": 3, "is_polar": false, "nearest_neighbours_Å": {"Ni–Ge": 2.43, "Rh–Ge": 2.49, "La–Ge": 3.18}, "neighbours": {"La": "8 Ge (4 at 3.18 and 4 at 3.23 Å), 4 Ni at 3.20 Å and 4 Rh at 3.34 Å", "Ni": "5 Ge (4 at 2.43 and 1 at 2.44 Å) and 4 La at 3.20 Å", "Rh": "4 Ge at 2.49 Å, 4 Rh at 2.98 Å and 4 La at 3.34 Å", "Ge1": "4 Ni at 2.43 Å, 4 Ge at 2.98 Å and 4 La at 3.18 Å", "Ge2": "1 Ni at 2.44 Å, 4 Rh at 2.49 Å and 4 La at 3.23 Å"}, "shortest_distances_of_other_pairs_Å": {"Ni–Ni": 3.83}, "lowest_mixture_of_other_formulas": [{"formula": "LaNi2Ge2", "space_group": "I4/mmm", "share_of_atoms": 0.5, "formation_energy_eV_per_atom": -0.701, "structure_is_from": "the Materials Project"}, {"formula": "LaRh2Ge2", "space_group": "I4/mmm", "share_of_atoms": 0.5, "formation_energy_eV_per_atom": -0.967, "structure_is_from": "the Materials Project"}], "energy_above_that_mixture_meV_per_atom": -30}, "structure": {"origin_choice": 2, "cell": {"a": 4.211, "c": 9.961}, "sites": [["La", "2c", 0.25, 0.25, 0.2605], ["Ni", "2c", 0.25, 0.25, 0.6209], ["Rh", "2a", 0.75, 0.25, 0], ["Ge", "2b", 0.75, 0.25, 0.5], ["Ge", "2c", 0.25, 0.25, 0.866]], "relaxed_in": "r²SCAN", "before_relaxation": {"source": "a guess, made by putting other elements into another crystal's structure, and relaxing or resizing it with learned potentials", "space_group": "P4/nmm", "origin_choice": 2, "cell": {"a": 4.216, "c": 9.927}, "sites": [["La", "2c", 0.25, 0.25, 0.2597], ["Ni", "2c", 0.25, 0.25, 0.6202], ["Rh", "2a", 0.75, 0.25, 0], ["Ge", "2b", 0.75, 0.25, 0.5], ["Ge", "2c", 0.25, 0.25, 0.8659]]}}, "notes_on_the_results": {"notes": ["The relaxed crystal is itself among the listed phases, one built by analogy with a form of LaNiRhSn₂.", "No lower state came from starting with parallel or opposed spins."]}, "run_times": {"relaxation_and_ground_state": ["The learned potential PET-OMat, first guess at the structure, which DFT may not use (10 atoms): 11 s on 4 vCPUs (AMD EPYC).", "r²SCAN single point, 8 runs (10 atoms): from 9 s (196 k-points, light settings) to 23 s (196 k-points, spin-polarised, light settings) on 4 vCPUs (AMD EPYC), summing to 2.0 min.", "r²SCAN single point, 4 runs (20 atoms, spin-polarised, light settings): from 13 s (98 k-points) to 23 s (108 k-points) on 16 vCPUs (AMD EPYC), summing to 68 s.", "r²SCAN relaxation (10 atoms, 256 k-points, 6 steps): 11 s on 16 vCPUs (AMD EPYC).", "r²SCAN single point with band energies (10 atoms, 256 k-points, bands at 126 k-points): 6 s on 16 vCPUs (AMD EPYC).", "Together these used 31 vCPU-minutes."]}}